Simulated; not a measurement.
{"formula": "Na4EuSi2Se6", "space_group": "C2", "property": "electric field gradients and quadrupole couplings", "method": {"name": "r²SCAN+rVV10", "program": "dft", "known_error": "In our tests on 74 crystals, none a known magnet or with a U, 83 quadrupole couplings lay typically 10% from the measured ones, but small ones can be far off, and in four salts with nearly degenerate d orbitals Fe's Mössbauer splittings were mostly 1.6 to 3 times too large."}, "notes": ["The gradients are for atoms at rest. Vzz is the tensor's principal value of largest size. A coupling is the size of eQVzz/h, for the isotope's tabulated quadrupole moment Q (Stone, IAEA, INDC(NDS)-0833, 2021). A site's number counts its element's sites in the structure's order.", "Spin–orbit coupling is left out, which can move the gradients at and beside Eu. In our tests it moved some heavy elements' by next to nothing, and Bi's in Bi₂Se₃ by over half.", "We haven't compared a gradient at Eu with measurement, so the known error doesn't cover it.", "The gradients are those of the magnetic state, whose order, uneven filling of the orbitals or slight distortion can give a site a gradient or an asymmetry that the structure's symmetry forbids. Where it makes a site's atoms differ, the largest is given. An NQR line leaves out the hyperfine field of that order, which would split it.", "The remaining notes are on the crystal's structure and ground state.", "r²SCAN can make the volume of a compound of divalent Eu 5% too small.", "r²SCAN puts europium's filled 4f states too high, so the real gap may be much wider than r²SCAN's.", "r²SCAN+rVV10 can choose the wrong magnetic order, or give one to a crystal that really has none."], "caution": "The crystal's structure or ground state is in some doubt; see the notes after the results.", "structure": {"cell": {"a": 7.035, "b": 12.141, "c": 7.861, "beta": 107.37}, "sites": [["Na", "2a", 0, 0, 0], ["Na", "2a", 0, 0.3259, 0], ["Na", "2a", 0, 0.674, 0], ["Na", "2b", 0, 0.1662, 0.5], ["Eu", "2b", 0, 0.8343, 0.5], ["Si", "4c", 0.0503, 0.5001, 0.6552], ["Se", "4c", 0.2271, 0.501, 0.2518], ["Se", "4c", 0.2381, 0.655, 0.7478], ["Se", "4c", 0.2357, 0.3444, 0.7473]], "relaxed_in": "r²SCAN+rVV10", "starting_structure": "a calculated one from the Alexandria database"}, "values": {"sites": {"Na1": {"Vzz_1e21_V_per_m2": 0.94, "asymmetry": 0.29, "Vzz_axis": "towards a neighbouring Se", "isotope": "23Na", "quadrupole_coupling_size_MHz": 2.38, "highest_NQR_line_MHz": 1.21}, "Na2": {"Vzz_1e21_V_per_m2": -0.49, "asymmetry": 0.04, "Vzz_axis": "towards a neighbouring Se", "isotope": "23Na", "quadrupole_coupling_size_MHz": 1.22, "highest_NQR_line_MHz": 0.611}, "Na3": {"Vzz_1e21_V_per_m2": -0.56, "asymmetry": 0.08, "Vzz_axis": "towards a neighbouring Se", "isotope": "23Na", "quadrupole_coupling_size_MHz": 1.41, "highest_NQR_line_MHz": 0.707}, "Na4": {"Vzz_1e21_V_per_m2": -0.141, "asymmetry": 0.23, "Vzz_axis": "at 48° to its shortest bond (to Se)", "isotope": "23Na", "quadrupole_coupling_size_MHz": 0.354, "highest_NQR_line_MHz": 0.179}, "Eu": {"Vzz_1e21_V_per_m2": -2.95, "asymmetry": 0.08, "isotope": "151Eu", "quadrupole_coupling_size_MHz": 64.4, "highest_NQR_line_MHz": 19.3}, "Si": {"Vzz_1e21_V_per_m2": -3.27, "asymmetry": 0.1}, "Se1": {"Vzz_1e21_V_per_m2": 26.6, "asymmetry": 0.08}, "Se2": {"Vzz_1e21_V_per_m2": 26.2, "asymmetry": 0.12}, "Se3": {"Vzz_1e21_V_per_m2": 26.2, "asymmetry": 0.12}}}, "ground_state": {"method": "r²SCAN+rVV10", "program": "dft", "energy_above_hull_meV_per_atom": 0, "magnetic_order": "ferromagnetic", "kind_of_order_is_decided_in_this_method": false}, "notes_on_the_results": {"notes": ["The remaining notes are on the crystal's structure and ground state.", "The magnetic order is undecided, since the lowest states are too close to rank with confidence. The spins lie 7.0 Å or more apart and hardly couple, so they would be paramagnetic at all but the lowest temperatures."]}, "run_times": {"this_property": ["r²SCAN+rVV10 single point with electric field gradients (13 atoms, 162 k-points, spin-polarised): 1.8 min on 16 vCPUs (Intel Xeon)."]}}